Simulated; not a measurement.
{"formula": "PdPtF6", "space_group": "R-3", "property": "infrared spectrum", "method": {"name": "r²SCAN, from the harmonic vibrations at Γ and the Born charges, with those charges from Berry phases, and with the electronic permittivity in HSE06", "program": "dft", "known_error": "In our tests of r²SCAN on 200 measured infrared and Raman lines of 41 crystals, half of the frequencies were within 1.6% and nine in ten within 7%, soft ones worst, but no intensity was compared with a measurement; none of those tests was on a magnet."}, "notes": ["In our tests HSE06's electronic permittivity was 5% below the measured one in MnO, and 7 to 25% below PBEsol+U's in four oxides.", "By symmetry, the optical modes are 3Ag + 3Eg, seen in Raman spectra alone; and 4Au + 4Eu, seen in infrared spectra alone.", "The lines are at their harmonic, transverse frequencies. Stability away from Γ wasn't calculated. Intensities are areas, averaged over directions and for a mole of the formula as it's written. A relative one has the largest as 100, and is null where symmetry forbids the line. Brackets give the direction of the field that is absorbed. Only the main shares of the kinetic energy are given. A line with no motion named may still stretch bonds.", "The values leave out spin–orbit coupling.", "The remaining notes are on the crystal's structure and ground state.", "With spin–orbit coupling a gap in r²SCAN is usually too narrow, so it needn't be nearer the real one than the gap without.", "r²SCAN can choose the wrong magnetic order, or give one to a crystal that really has none."], "caution": "The crystal's structure or ground state is in some doubt; see the notes after the results.", "structure": {"cell": {"a": 5.04, "c": 14.29}, "sites": [["Pd", "3a", 0, 0, 0], ["Pt", "3b", 0, 0, 0.5], ["F", "18f", 0.0099, 0.319, 0.4206]], "relaxed_in": "r²SCAN", "starting_structure": "a measured one from the Crystallography Open Database"}, "values": {"infrared_active_lines": 8, "strongest_line_cm-1": 552, "its_intensity_km_per_mol": 1050, "total_intensity_km_per_mol": 1916, "highest_polar_longitudinal_frequency_cm-1": 633, "lines": [{"frequency_cm-1": 136, "symmetry": "Eg", "relative_intensity": null, "raman_active": true, "kinetic_energy": "F 100%"}, {"frequency_cm-1": 166, "symmetry": "Eu (⊥ c)", "relative_intensity": 6, "raman_active": false, "kinetic_energy": "Pd 61%, Pt 20%, F 19%"}, {"frequency_cm-1": 168, "symmetry": "Au (∥ c)", "relative_intensity": 5, "raman_active": false, "kinetic_energy": "Pd 62%, F 26%"}, {"frequency_cm-1": 202, "symmetry": "Ag", "relative_intensity": null, "raman_active": true, "kinetic_energy": "F 100%"}, {"frequency_cm-1": 216, "symmetry": "Eu (⊥ c)", "relative_intensity": 0, "raman_active": false, "kinetic_energy": "F 87%"}, {"frequency_cm-1": 244, "symmetry": "Au (∥ c)", "relative_intensity": 0, "raman_active": false, "kinetic_energy": "F 73%, Pt 25%"}, {"frequency_cm-1": 254, "symmetry": "Ag", "relative_intensity": null, "raman_active": true, "kinetic_energy": "F 100%"}, {"frequency_cm-1": 266, "symmetry": "Eg", "relative_intensity": null, "raman_active": true, "kinetic_energy": "F 100%"}, {"frequency_cm-1": 345, "symmetry": "Au (∥ c)", "relative_intensity": 3, "raman_active": false, "kinetic_energy": "F 89%"}, {"frequency_cm-1": 355, "symmetry": "Eu (⊥ c)", "relative_intensity": 7, "raman_active": false, "kinetic_energy": "F 83%"}, {"frequency_cm-1": 552, "symmetry": "Eu (⊥ c)", "relative_intensity": 100, "raman_active": false, "kinetic_energy": "F 84%, Pt 16%", "motion": "stretches Pt–F"}, {"frequency_cm-1": 555, "symmetry": "Au (∥ c)", "relative_intensity": 61, "raman_active": false, "kinetic_energy": "F 83%, Pt 17%", "motion": "stretches Pt–F"}, {"frequency_cm-1": 565, "symmetry": "Eg", "relative_intensity": null, "raman_active": true, "kinetic_energy": "F 100%", "motion": "stretches Pt–F"}, {"frequency_cm-1": 568, "symmetry": "Ag", "relative_intensity": null, "raman_active": true, "kinetic_energy": "F 100%", "motion": "stretches Pt–F"}]}, "ground_state": {"method": "r²SCAN", "program": "dft", "energy_above_hull_meV_per_atom": 0, "magnetic_order": "ferromagnetic"}, "notes_on_the_results": {"notes": ["The Born charges, as means over directions and each element's atoms, are 2.57 for Pd, 3.20 for Pt and −0.96 for F.", "The remaining notes are on the crystal's structure and ground state.", "Without a U, the gap in r²SCAN of a compound with moments on an open d shell can be several times too narrow."]}, "run_times": {"this_property": ["r²SCAN finite-difference Γ-point phonons with their ground state (8 atoms, 162 k-points, spin-polarised): 76 s on 16 vCPUs (AMD EPYC).", "r²SCAN single point with Berry-phase polarisation (8 atoms, 6×6×6 k-mesh, spin-polarised): 25 s on 4 vCPUs (AMD EPYC).", "r²SCAN single point with Berry-phase polarisation, 8 runs (8 atoms, 6×6×6 k-mesh, spin-polarised): 23 to 27 s each on 16 vCPUs (AMD EPYC), summing to 3.3 min.", "HSE06 single point (8 atoms, 50 k-points, spin-polarised): 10 s on 16 vCPUs (AMD EPYC).", "HSE06 DFPT permittivity and Born charges with their ground state (8 atoms, 50 k-points, 72-point k-mesh for the field's response in a reduced basis, 3×3×3 k-mesh for the exact exchange in that response, spin-polarised): 14 min on 32 vCPUs (AMD EPYC).", "Together these used 8.7 vCPU-hours."]}}